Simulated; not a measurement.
{"formula": "Rb2InP", "space_group": "Amm2", "property": "band gap", "method": {"name": "HSE06, without phonons or spin–orbit coupling, but for the values that name the coupling", "program": "dft", "known_error": "In our tests on 27 semiconductors to which it gave under 1 eV, HSE06 missed the measured gap by 0.2 eV on average."}, "notes": ["HSE06's band edges were sought on its k-mesh, at points where the ground state's bands lie at or near their edges, and where its own levels pointed to a narrower gap. So a place that symmetry doesn't fix is usually taken from those bands, and is only rough.", "Coordinates of k are in the reciprocal axes of the conventional cell."], "values": {"band_gap_eV": 0.69, "gap_type": "indirect", "valence_top_at": "near k = (0, 0.39, 1)", "conduction_bottom_at": "zone-boundary point k = (0.5, 0.5, 0.5)", "least_direct_gap_eV": 0.74, "least_direct_gap_at": "near k = (0.02, 0.57, 0)", "band_gap_with_spin_orbit_eV": 0.69}, "structure": {"cell": {"a": 4.156, "b": 5.397, "c": 13.203}, "sites": [["Rb", "2a", 0, 0, 0], ["Rb", "2b", 0.5, 0, 0.3065], ["In", "2a", 0, 0, 0.6934], ["P", "2b", 0.5, 0, 0.5745]], "relaxed_in": "r²SCAN+rVV10", "starting_structure": "a calculated one from the Alexandria database"}, "ground_state": {"method": "r²SCAN+rVV10", "program": "dft", "energy_above_hull_meV_per_atom": 64, "band_gap_eV": 0.36, "magnetic_order": "none"}, "notes_on_the_results": {"notes": ["Spin–orbit coupling doesn't change the gap in r²SCAN on this structure, and so is taken not to change HSE06's."]}, "run_times": {"this_property": ["HSE06 single point with band energies (4 atoms, 96 k-points, bands at 4 k-points): 6 s on 16 vCPUs (AMD EPYC).", "r²SCAN single point, 2 runs (4 atoms): 7 s (80 k-points) and 8 s (240 k-points) on 4 vCPUs (Intel Xeon).", "r²SCAN single point with band energies, 2 runs (4 atoms, 168 k-points): 10 s (bands at 20 k-points) and 18 s (bands at 157 k-points) on 4 vCPUs (Intel Xeon).", "r²SCAN+SOC single point with band energies (4 atoms, 120 k-points, with a search for the band edges over many further k-points): 9 s on 16 vCPUs (Intel Xeon).", "Together these used 6.9 vCPU-minutes.", "Of these, the runs added for a study of the band edges with spin–orbit coupling (methods run: r²SCAN, r²SCAN+SOC) used 5.3 vCPU-minutes.", "A calculation may also rest on runs that weren't added for it."]}}